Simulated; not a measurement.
{"formula": "Li8CoO6", "space_group": "P6_3cm", "property": "dielectric response", "method": {"name": "r²SCAN+U (U = 2.3 eV on Co) finite displacements for the vibrations and the Born charges, by forces and Berry phases, and HSE06 perturbation theory for the electronic permittivity, at 0 K, in its magnetic order", "program": "dft", "known_error": "In our tests of this method on magnetic insulators in which HSE06 gave a value, most of them with a U, the electronic permittivity was typically 5% from the measured one (12 crystals, whose mean errors reached 10%), and the static one typically 7% (15, many measured at room temperature, whose mean errors reached 21%)."}, "notes": ["Perturbation theory here doesn't take r²SCAN with spin, so the electronic permittivity is HSE06's, on the same structure.", "The indices and the reflectance, at normal incidence, hold well below the gap and above the vibrations, and the polarisability is by Clausius and Mossotti's relation.", "Tensors have x along a and y in the plane of a and b, and a Born tensor is that of the atom at its site's listed position, with a row for each direction of the field. An element's sites are numbered in the structure's order.", "The listed frequencies are harmonic, at Γ and transverse, with each degenerate set given once. Stability away from Γ wasn't calculated.", "The static permittivity is for a cell that keeps its shape, so it leaves out any part from a piezoelectric strain.", "The remaining notes are on the crystal's structure and ground state.", "In our tests on oxides, the gap in r²SCAN with a U missed measured ones by 0.5 eV on average, and was about as often too wide as too narrow.", "r²SCAN+U can choose the wrong magnetic order, or give one to a crystal that really has none."], "caution": "Some of these results are doubtful; see the notes after them.", "values": {"static_permittivity": 7.59, "electronic_permittivity": 3.26, "ionic_permittivity": 4.33, "refractive_index": 1.81, "principal_refractive_indices": [1.806, 1.806, 1.806], "birefringence": 0.0, "reflectance_below_the_gap": 0.083, "electronic_polarisability_Å3_per_formula_unit": 14.3, "static_permittivity_tensor": [[7.52, 0, 0], [0, 7.52, 0], [0, 0, 7.73]], "electronic_permittivity_tensor": [[3.26, 0, 0], [0, 3.26, 0], [0, 0, 3.26]], "born_charges_e": [{"site": "Li1", "mean": 1.15, "tensor": [[1.17, -0.36, 0], [0.36, 1.17, 0], [0, 0, 1.09]]}, {"site": "Li2", "mean": 1.01, "tensor": [[0.9, 0, 0.26], [0, 0.93, 0], [-0.23, 0, 1.21]]}, {"site": "Li3", "mean": 0.87, "tensor": [[1.03, 0, -0.32], [0, 0.86, 0], [-0.23, 0, 0.71]]}, {"site": "Co", "mean": 2.09, "tensor": [[2.12, 0, 0], [0, 2.12, 0], [0, 0, 2.02]]}, {"site": "O1", "mean": -1.55, "tensor": [[-1.13, 0, 0], [0, -1.13, 0], [0, 0, -2.38]]}, {"site": "O2", "mean": -1.89, "tensor": [[-1.93, 0.08, 0], [-0.08, -1.93, 0], [0, 0, -1.79]]}, {"site": "O3", "mean": -1.57, "tensor": [[-2.31, 0, -0.37], [0, -1.06, 0], [-0.31, 0, -1.33]]}], "infrared_active_frequencies_cm-1": [188, 219, 251, 278, 310, 318, 371, 385, 389, 420, 438, 449, 453, 459, 474, 509, 540, 559, 598, 603, 644, 682, 718], "permittivity_that_each_adds": [0.1, 0.04, 0.4, 0.01, 0.4, 0.17, 0.16, 0.13, 0.0, 0.29, 0.47, 0.0, 0.09, 0.18, 0.6, 0.53, 0.34, 0.12, 0.04, 0.03, 0.05, 0.19, 0.0], "other_optical_frequencies_cm-1": [120, 150, 169, 230, 234, 254, 260, 275, 284, 307, 314, 321, 323, 347, 372, 374, 400, 422, 429, 430, 441, 458, 467, 483, 504, 506, 559, 567, 585, 588, 603, 642, 682, 700, 729], "highest_polar_longitudinal_frequency_cm-1": 762}, "structure": {"cell": {"a": 5.475, "c": 10.711}, "sites": [["Li", "4b", "1/3", "2/3", 0], ["Li", "6c", 0.3135, 0, 0.139], ["Li", "6c", 0.3912, 0, 0.7788], ["Co", "2a", 0, 0, 0.4106], ["O", "2a", 0, 0, 0.2395], ["O", "4b", "1/3", "2/3", 0.1902], ["O", "6c", 0.3123, 0, 0.9575]], "relaxed_in": "r²SCAN+U (U = 2.3 eV on Co)", "starting_structure": "a calculated one from the Materials Project"}, "ground_state": {"method": "r²SCAN+U", "program": "dft", "energy_above_hull_meV_per_atom": 26, "magnetic_order": "ferromagnetic", "kind_of_order_is_decided_in_this_method": false}, "notes_on_the_results": {"notes": ["Of the 4.33 that the ions add to the mean permittivity, 0.60 comes from the vibration at 474 cm⁻¹ (kinetic energy 65% Li and 35% O), 0.53 from that at 509 cm⁻¹ (85% Li and 14% O) and 0.47 from that at 438 cm⁻¹ (60% O and 39% Li). The lowest vibration that adds 0.1 or more is at 251 cm⁻¹ (61% Li and 35% O), and adds 0.40. The polar vibrations' mean frequency, weighted by what each adds and taken over inverse squares, is 392 cm⁻¹. That leaves out those under 219 cm⁻¹, which together add only 0.10.", "The lowest optical vibration's kinetic energy is 48% Co and 42% O, and the highest one's 84% O and 12% Li.", "Where the gap without exact exchange is narrow or closed, as it is here, HSE06's electronic permittivity can be far off.", "For comparison, the crystal was relaxed again and calculated wholly in PBEsol, with a U of 3.32 eV on Co. Its volume there is 0.2% larger. Its gap on the k-mesh is then 0.96 eV. That gives a mean electronic permittivity of 4.17 and a static one of 8.76, with the lowest vibration at 115 cm⁻¹. That relaxation, and any run in PBEsol with phonons or Berry phases, count in this record's times, but not in its values."]}, "run_times": {"this_property": ["r²SCAN+U finite-difference Γ-point phonons with their ground state (30 atoms, 75 k-points, spin-polarised): 2.6 min on 16 vCPUs (Intel Xeon 6975P-C).", "r²SCAN+U single point with Berry-phase polarisation, 9 runs (30 atoms, 108 k-points, spin-polarised): 18 s to 2.1 min each on 4 vCPUs, summing to 9.5 min.", "r²SCAN+U single point with Berry-phase polarisation, 7 runs (30 atoms, 108 k-points, spin-polarised): 11 to 31 s each on 16 vCPUs (AMD EPYC), summing to 2.4 min.", "r²SCAN+U single point with Berry-phase polarisation, 5 runs (30 atoms, 108 k-points, spin-polarised): 4 s each on one H100 GPU, summing to 20 s.", "HSE06 single point (30 atoms, 32 k-points, spin-polarised): 43 s on 16 vCPUs (AMD EPYC 9R45).", "HSE06 DFPT permittivity and Born charges with their ground state (30 atoms, 32 k-points, further k-points of its own for the field's response, spin-polarised): 5.0 min on 32 vCPUs (AMD EPYC).", "PBEsol+U single point, 3 runs (30 atoms, spin-polarised): from 11 s (75 k-points) to 73 s (192 k-points) on 4 vCPUs, summing to 2.1 min.", "PBEsol+U relaxation, 2 runs (30 atoms, spin-polarised): 21 s (75 k-points, 6 steps) and 27 s (81 k-points, 2 steps) on 4 vCPUs.", "PBEsol+U single point with band energies (30 atoms, 196 k-points, bands at 61 k-points, spin-polarised): 4 s on one H100 GPU.", "PBEsol+U single point with band energies (30 atoms, 196 k-points, bands at 8 k-points, spin-polarised): 32 s on 4 vCPUs (Intel Xeon 6975P-C).", "PBEsol+U DFPT Γ-point phonons, permittivity and Born charges with their ground state (30 atoms, 108 k-points, further k-points of its own for the field's response, spin-polarised): 11 s on one H100 GPU.", "Together these used 5.1 vCPU-hours and 34 s of an H100."]}}